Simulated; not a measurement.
{"formula": "Tl3Er2YSe6", "space_group": "C2/m", "property": "orbital make-up of the electronic states", "method": {"name": "r²SCAN+rVV10, with Löwdin's projections of the states", "program": "our DFT code", "known_error": "In our tests on 61 crystals, our DFT code and VASP agreed within 0.05 eV on a centre and 1 point on a share nine times in ten, but another choice of orbitals often changes a share by 10 to 60% of itself, and typically moves a centre by 0.1 eV, or by 0.3 for an early metal's d and 0.7 for a metal's p."}, "notes": ["Our DFT code projects the states on free atoms' orbitals, made orthogonal by Löwdin's method, and our own script averages over energy, so counts and shares are approximate.", "A shell's centre is the mean energy of the middle 80% of its filled states, over all its element's atoms, and its marks are the means around their 10% and 90% points. Its count includes its share of the bonds, so a formally empty shell has one too.", "Energies are from the valence-band top, and states are counted down to −17 eV. A shell may have gaps between its marks, so its centre is a mean and needn't be a level. Weight in a distant band can pull a mark far out, and the centre too.", "The shares of the highest filled and the lowest empty state are means over any states that are degenerate with them. Those within 0.3 eV can differ, since a flatter band nearby can outweigh that state.", "The rest of the states lies in shells that aren't named, such as most elements' outer s, or in no orbital, as between the atoms. Most metals' empty p shells aren't projected on, so their neighbours' counts and shares take in part of that weight.", "The d shells of Er and Y are wide enough to take in part of the neighbours' states, so their weight in the filled states can be too high.", "These states are calculated without spin–orbit coupling, which would split Se 4p and Tl 6p.", "The remaining notes are on the crystal's structure and ground state.", "Er is calculated as trivalent, with its 4f electrons held in the core, so their moment and levels are left out. Its PAW file is pslibrary's, regenerated with an added f projector that was set by agreement with VASP.", "The gap in r²SCAN+rVV10 is typically 20 to 30% too narrow, by our tests.", "With spin–orbit coupling a gap in r²SCAN+rVV10 is usually too narrow, so it needn't be nearer the real one than the gap without.", "The ground state's values with spin–orbit coupling are our DFT code's without it, plus the changes that VASP finds in r²SCAN, since our DFT code can't add it with our PAW files that hold 4f electrons in the core."], "caution": "The crystal's structure or ground state is in some doubt; see the notes after the results.", "structure": {"cell": {"a": 7.115, "b": 12.325, "c": 8.054, "beta": 107.13}, "sites": [["Tl", "2a", 0, 0, 0], ["Tl", "4g", 0, 0.3342, 0], ["Er", "4h", 0, 0.1668, 0.5], ["Y", "2d", 0, 0.5, 0.5], ["Se", "4i", 0.2318, 0, 0.704], ["Se", "8j", 0.2365, 0.3318, 0.7048]], "relaxed_in": "r²SCAN+rVV10", "starting_structure": "a calculated one from the Alexandria database"}, "values": {"filled_shells": {"Tl 6s": {"electrons_per_atom": 1.9, "centre_eV": -5.02, "lower_mark_eV": -6.5, "upper_mark_eV": -1.6}, "Tl 6p": {"electrons_per_atom": 0.9, "centre_eV": null, "lower_mark_eV": null, "upper_mark_eV": -2.3}, "Er 5d": {"electrons_per_atom": 1.8, "centre_eV": null, "lower_mark_eV": null, "upper_mark_eV": -1.9}, "Y 4d": {"electrons_per_atom": 1.8, "centre_eV": null, "lower_mark_eV": null, "upper_mark_eV": -1.8}, "Se 4p": {"electrons_per_atom": 4.7, "centre_eV": -2.76, "lower_mark_eV": -4.5, "upper_mark_eV": -1.5}}, "shares_within_0.3_eV_of_the_valence_band_top_percent": {"Se 4p": 75, "Tl 6s": 20, "Tl 6p": 1, "Er 5d": 1, "the rest": 2}, "shares_within_0.3_eV_of_the_conduction_band_bottom_percent": {"Er 5d": 29, "Tl 6p": 28, "Y 4d": 19, "Se 4p": 10, "Tl 6s": 1, "the rest": 13}, "shares_of_the_highest_filled_state_percent": {"Se 4p": 77, "Tl 6s": 21, "the rest": 1}, "shares_of_the_lowest_empty_state_percent": {"Tl 6p": 46, "Er 5d": 14, "Se 4p": 13, "Y 4d": 10, "Tl 6s": 1, "the rest": 16}}, "ground_state": {"method": "r²SCAN+rVV10", "program": "our DFT code", "energy_above_hull_meV_per_atom": 0, "magnetic_order_without_4f_moments": "none"}, "notes_on_the_results": {"notes": ["Part of Tl 6p lies far down, among the s bands, which pull its lower mark down to −13.0 eV, and can pull its centre too, which comes out at −5.13 eV, so neither is given as a value.", "Part of Er 5d lies far down, among the s bands, which pull its lower mark down to −12.2 eV, and can pull its centre too, which comes out at −3.88 eV, so neither is given as a value.", "Part of Y 4d lies far down, among the s bands, which pull its lower mark down to −11.7 eV, and can pull its centre too, which comes out at −3.71 eV, so neither is given as a value.", "The remaining notes are on the crystal's structure and ground state.", "The ground state's band edges weren't searched for again with spin–orbit coupling, so its gap with that may be too wide."]}, "run_times": {"this_property": ["Our DFT code, r²SCAN+rVV10 single point with density of states (12 atoms, 100 k-points, 800-point k-mesh for the density of states): 28 s on 16 vCPUs (AMD EPYC)."]}}